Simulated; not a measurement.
{"formula": "Co2FeGa", "space_group": "P4/mmm", "property": "altermagnetism and spin splitting", "method": {"name": "r²SCAN", "program": "dft", "known_error": "Its classing of a given order agreed with a second analysis for all 137 antiferromagnets in our tests, so it is as sure as the calculated order and structure."}, "notes": ["The remaining notes are on the crystal's structure and ground state.", "r²SCAN puts the magnetic metals Cr, Fe and Co too low in energy beside many of their compounds, so one that has been made can seem unstable, most of all where that element is among its competing phases.", "r²SCAN can give a metal moments that are too large, or that the real one lacks, and can choose the wrong order."], "values": {"is_altermagnet": false, "largest_spin_moment_within_a_sphere_μB": 3.11}, "structure": {"cell": {"a": 2.889, "c": 5.583}, "sites": [["Co", "2g", 0, 0, 0.2432], ["Fe", "1c", 0.5, 0.5, 0], ["Ga", "1d", 0.5, 0.5, 0.5]], "relaxed_in": "r²SCAN", "starting_structure": "a calculated one from the Open Quantum Materials Database"}, "ground_state": {"method": "r²SCAN", "program": "dft", "energy_above_hull_meV_per_atom": 43, "magnetic_order": "antiferromagnetic"}, "notes_on_the_results": {"notes": ["In the calculated order, spins are parallel out to 2.72 Å, and opposed in all of the Co–Co pairs at 2.87 Å and in none at 2.89 Å. The real crystal's pattern can be another.", "It isn't an altermagnet, since a translation takes one spin's atoms to the other's, which makes the two spins' bands the same at every k-point. None of the orders that were searched is one.", "The remaining notes are on the crystal's structure and ground state.", "The crystal lies 43 meV per atom above another structure of this formula, a measured one (COD 1524168) in space group Fm-3m."]}}